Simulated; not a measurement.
{"formula": "GaSe", "space_group": "P-6m2", "property": "point defect", "of": {"defect": "Br on Se's site", "site": ["Se", "2g", 0, 0, 0.3523]}, "method": {"name": "HSE06 supercell at one k-point, with the atoms held where r²SCAN+rVV10 left them after a search in PBEsol, and corrected for its size", "program": "VASP 6.6.1, with our DFT code for the band gap and the permittivities, and pydefect 0.10.1 for the correction", "known_error": "Twenty donors' levels were 0.13 eV from measured ones on average, but the eight deeper than 0.1 eV were 0.3 off and the worst 1.2."}, "notes": ["Charges from +1 to −1 were calculated, in a supercell of 56 atoms whose images lie 9.9 Å apart. There, at one mean-value k-point, away from Γ, VASP relaxed ten defect structures with PBEsol, and then, with r²SCAN+rVV10, the best at each charge that the defect held. A relaxation stops, often at its first step in the second functional, once it is predicted to gain under 4 meV more in the first or 8 meV in the second, and that gain is counted. One that runs out of steps may have up to 50 meV left. The size correction (after Kumagai and Oba) uses a static permittivity taken as 6.1 to 10.4 by axis. In our DFT code's perturbation theory with r²SCAN a polar vibration is too near zero in frequency to fix the permittivity, and that vibration is taken as real and very soft. Of two sites it is on the one that is lowest at a charge of +1, by 0.01 eV in PBEsol. Its other charges were started only there, and on another site its levels may differ.", "Only the nearest neighbours are listed, so longer bonds may be left out.", "The remaining notes are on the crystal's structure and ground state.", "The gap in r²SCAN+rVV10 is typically 20 to 30% too narrow, by our tests."], "caution": "Some of these results are doubtful; see the notes after them.", "values": {"host_band_gap_eV": 1.84, "stable_charges": [1, 0, -1], "transition_levels": [{"charges": "+1/0", "above_valence_band_eV": 1.31, "below_conduction_band_eV": 0.53}, {"charges": "0/-1", "above_valence_band_eV": 1.43, "below_conduction_band_eV": 0.41}]}, "structure": {"cell": {"a": 3.755, "c": 16.06}, "sites": [["Ga", "2g", 0, 0, 0.0757], ["Ga", "2h", "1/3", "2/3", 0.4243], ["Se", "2g", 0, 0, 0.3523], ["Se", "2i", "2/3", "1/3", 0.1478]], "relaxed_in": "r²SCAN+rVV10", "starting_structure": "a measured one from the Crystallography Open Database"}, "ground_state": {"method": "r²SCAN+rVV10", "program": "our DFT code", "energy_above_hull_meV_per_atom": 0, "magnetic_order": "none"}, "notes_on_the_results": {"notes": ["VASP then ran HSE06 on three of the defect's structures and on the perfect cell, with the atoms held. Those are the states that were stable in r²SCAN or might become so, and the hybrid hasn't tested any other charge. The valence-band top is the perfect cell's highest level, moved by r²SCAN's step from its k-point to the true top, and the gap of 1.8 eV is HSE06's by our DFT code.", "As the Fermi level rises through the gap, the defect's charge goes from +1 to 0, then −1. (+1/0) lies 1.31 eV above the valence-band top and 0.53 eV below the conduction-band bottom. (0/−1) lies 1.43 eV above the valence-band top and 0.41 eV below the conduction-band bottom.", "Counting from the valence-band top, the study from r²SCAN+rVV10's energies, in the same gap, has (+1/0) at 1.18 eV; (0/−1) at 1.29 eV.", "At a charge of +1, it has 3 Ga at 2.63 Å, where Se had 3 Ga at 2.46 Å. At a charge of 0, with one unpaired electron and 33% of the atoms' spin on one Ga, it has 2 Ga at 2.53 Å, where Se had 3 Ga at 2.46 Å (of which 1 Ga is now 3.38 Å away), and one Ga atom has moved 0.9 Å away from the defect's site. At a charge of −1, it has 2 Ga at 2.51 Å, where Se had 3 Ga at 2.46 Å (of which 1 Ga is now 3.81 Å away), and one Ga atom has moved 1.3 Å away from the defect's site.", "The charge 0 is stable by only 0.06 eV, which is within this method's error, so it may not be stable at all."]}, "run_times": {"this_property": ["Our DFT code, r²SCAN single point, 2 runs (8 atoms): 8 s (72 k-points) and 13 s (300 k-points) on 4 vCPUs (AMD EPYC).", "Our DFT code, r²SCAN single point with band energies, 3 runs (8 atoms): from 9 s (128 k-points, bands at 4 k-points) to 17 s (72 k-points, bands at 56 k-points) on 4 vCPUs (AMD EPYC), summing to 36 s.", "Our DFT code, HSE06 single point with band energies (8 atoms, 98 k-points, bands at 3 k-points): 63 s on 16 vCPUs (AMD EPYC).", "Our DFT code, r²SCAN DFPT Γ-point phonons, permittivity and Born charges with their ground state (8 atoms, 128 k-points, 432-point k-mesh for the density and further k-points of its own for the field's response): 59 s on 16 vCPUs (AMD EPYC).", "pydefect, finite-size charge corrections, 11 runs: 2 to 3 s each on 4 vCPUs, summing to 23 s.", "Its runs, timed or not, include those on the perfect crystal, and the semilocal search for the defect's structures."]}}